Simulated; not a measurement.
{"formula": "AuTa2S6", "space_group": "C2/m", "property": "Bader charges", "method": {"name": "r²SCAN+rVV10, with Bader's analysis of the density", "program": "our DFT code", "known_error": "In our tests on over 100 crystals, our DFT code's and VASP's mean charges of an element differed by 0.01 e in the median, and by about 0.3 e at most, in perchlorates, where our DFT code's match a calculation with all the electrons."}, "notes": ["Sites are numbered by element in the order of the structure's list, and are given only where an element's atoms differ by 0.05 e or more.", "A Bader charge is not an oxidation state: in a salt it's usually smaller, and in an alloy it also counts how the atoms share the space.", "Our own script averages the atoms' charges, and gives any maximum of the density on a bond between two like atoms of a non-metal or metalloid to those atoms.", "Electrons between the atoms, as in an electride, count as an atom's unless the density has a maximum there.", "The values leave out spin–orbit coupling."], "structure": {"cell": {"a": 11.989, "b": 3.288, "c": 10.054, "beta": 115.42}, "sites": [["Au", "2a", 0, 0, 0], ["Ta", "4i", 0.3135, 0, 0.7036], ["S", "4i", 0.016, 0, 0.246], ["S", "4i", 0.2215, 0, 0.1329], ["S", "4i", 0.34, 0, 0.4585]], "relaxed_in": "r²SCAN+rVV10", "starting_structure": "a calculated one from the Alexandria database"}, "values": {"mean_charges_e": {"Au": 0.24, "Ta": 2.08, "S": -0.73}, "charges_of_unlike_sites_e": {"S1": -0.67, "S2": -0.67, "S3": -0.85}, "mean_basin_volumes_Å3": {"Au": 19.8, "Ta": 11.8, "S": 22.6}}, "ground_state": {"method": "r²SCAN+rVV10", "program": "our DFT code", "energy_above_hull_meV_per_atom": 20, "magnetic_order": "none"}, "run_times": {"this_property": ["Our DFT code, r²SCAN+rVV10 single point with Bader charges (9 atoms, 525 k-points): 12 s on 16 vCPUs (AMD EPYC)."]}}